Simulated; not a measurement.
{"formula": "Hf3Cu8", "space_group": "Pnma", "property": "electric field gradients and quadrupole couplings", "method": {"name": "r²SCAN", "program": "dft", "known_error": "In our tests on 74 crystals, 83 quadrupole couplings of various elements lay typically 10% from the measured ones, and within 25% four times in five, though small ones can be far off."}, "notes": ["The gradients are for atoms at rest. Vzz is the tensor's principal value of largest size. A coupling is the size of eQVzz/h, for the isotope's tabulated quadrupole moment Q (Stone, IAEA, INDC(NDS)-0833, 2021). A site's number counts its element's sites in the structure's order.", "Spin–orbit coupling is left out, which can move the gradients at and beside Hf. In our tests it moved some heavy elements' by next to nothing, and Bi's in Bi₂Se₃ by over half."], "caution": "Some of these results are doubtful; see the notes after them.", "values": {"sites": {"Hf1": {"Vzz_1e21_V_per_m2": -7.21, "asymmetry": 0.27, "isotope": "177Hf", "quadrupole_coupling_size_MHz": 588, "highest_NQR_line_MHz": 125}, "Hf2": {"Vzz_1e21_V_per_m2": -4.47, "asymmetry": 0.86, "isotope": "177Hf", "quadrupole_coupling_size_MHz": 364, "highest_NQR_line_MHz": 71.8}, "Cu1": {"Vzz_1e21_V_per_m2": -0.52, "asymmetry": 0.34, "Vzz_axis": "at 67° to its shortest bond (to Cu)", "isotope": "63Cu", "quadrupole_coupling_size_MHz": 2.74, "highest_NQR_line_MHz": 1.4}, "Cu2": {"Vzz_1e21_V_per_m2": 1.14, "asymmetry": 0.91, "Vzz_axis": "at 29° to its shortest bond (to Cu)", "isotope": "63Cu", "quadrupole_coupling_size_MHz": 6.06, "highest_NQR_line_MHz": 3.43}, "Cu3": {"Vzz_1e21_V_per_m2": -1.71, "asymmetry": 0.14, "Vzz_axis": "at 26° to its shortest bond (to Cu)", "isotope": "63Cu", "quadrupole_coupling_size_MHz": 9.09, "highest_NQR_line_MHz": 4.56}, "Cu4": {"Vzz_1e21_V_per_m2": -2.21, "asymmetry": 0.66, "Vzz_axis": "towards a neighbouring Cu", "isotope": "63Cu", "quadrupole_coupling_size_MHz": 11.7, "highest_NQR_line_MHz": 6.29}, "Cu5": {"Vzz_1e21_V_per_m2": 2.25, "asymmetry": 0.6, "Vzz_axis": "at 75° to its shortest bond (to Cu)", "isotope": "63Cu", "quadrupole_coupling_size_MHz": 12.0, "highest_NQR_line_MHz": 6.34}, "Cu6": {"Vzz_1e21_V_per_m2": -3.41, "asymmetry": 0.49, "Vzz_axis": "towards a neighbouring Cu", "isotope": "63Cu", "quadrupole_coupling_size_MHz": 18.2, "highest_NQR_line_MHz": 9.43}}}, "structure": {"cell": {"a": 7.751, "b": 8.074, "c": 9.871}, "sites": [["Hf", "4c", 0.0402, 0.25, 0.048], ["Hf", "8d", 0.0627, 0.5536, 0.6409], ["Cu", "4c", 0.1305, 0.25, 0.7655], ["Cu", "4c", 0.1766, 0.25, 0.5171], ["Cu", "4c", 0.2164, 0.25, 0.2747], ["Cu", "4c", 0.3836, 0.25, 0.9027], ["Cu", "8d", 0.1211, 0.5784, 0.1601], ["Cu", "8d", 0.199, 0.5001, 0.9074]], "relaxed_in": "r²SCAN", "starting_structure": "a measured one from the Crystallography Open Database"}, "ground_state": {"method": "r²SCAN", "program": "dft", "energy_above_hull_meV_per_atom": 1, "magnetic_order": "none"}, "notes_on_the_results": {"notes": ["At Cu1, a coarser mesh of k-points changes the gradient by 7%.", "By Löwdin's projections, Cu4's d orbitals hold 9.69 electrons, and dxy + dx²−y² − (dxz + dyz)/2 − dz² is 0.00, with z along the axis of Vzz; Cu5's d orbitals hold 9.69 electrons, and dxy + dx²−y² − (dxz + dyz)/2 − dz² is +0.01, with z along the axis of Vzz; Cu6's d orbitals hold 9.69 electrons, and dxy + dx²−y² − (dxz + dyz)/2 − dz² is −0.01, with z along the axis of Vzz. These counts move charge from anions to cations, so they compare only between sites with like neighbours, and to about 0.03 electron. A positive imbalance makes Vzz more positive, but uneven p orbitals, which aren't counted, often outweigh it.", "At Hf1 and Hf2, a coarser mesh of k-points may change the gradient by up to a quarter, or by 0.04 × 10²¹ V/m² where it is small.", "Where the asymmetry is near 1, Vzz's sign and axis say little."]}, "run_times": {"this_property": ["r²SCAN single point with electric field gradients, 2 runs (44 atoms): 3.1 min (96 k-points) and 3.5 min (160 k-points) on 16 vCPUs (Intel Xeon).", "r²SCAN single point (44 atoms, 150 k-points): 4.6 min on 16 vCPUs (Intel Xeon).", "Together these used 3.0 vCPU-hours."]}}